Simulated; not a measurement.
{"formula": "CaMn2P2", "space_group": "P-3m1", "property": "band gap and magnetic moments under pressure", "method": {"name": "r²SCAN, from cells of slightly less and more volume with the shape and atoms relaxed, at 0 K", "program": "dft", "known_error": "In our tests of r²SCAN on nine mostly stiff crystals without moments, the gap's dE/d ln V was on average 1.0 eV from the measured one and its dE/dP 7 meV per GPa, though a soft crystal's error per GPa can be many times that, and those tests say nothing of a magnet's slopes."}, "notes": ["The remaining notes are on the crystal's structure and ground state.", "r²SCAN can choose the wrong magnetic order, or give one to a crystal that really has none."], "caution": "The crystal's structure or ground state is in some doubt; see the notes after the results.", "values": {"gap_slope_with_pressure_meV_per_GPa": -32.5, "gap_slope_with_log_volume_eV": 2.1, "least_direct_gap_slope_with_log_volume_eV": 2.1, "log_moment_slope_with_log_volume": 0.43, "hydrostatic_bulk_modulus_GPa": 64.5}, "structure": {"cell": {"a": 4.05, "c": 6.836}, "sites": [["Ca", "1a", 0, 0, 0], ["Mn", "2d", "1/3", "2/3", 0.3737], ["P", "2d", "1/3", "2/3", 0.734]], "relaxed_in": "r²SCAN", "starting_structure": "a calculated one from the Materials Project"}, "ground_state": {"method": "r²SCAN", "program": "dft", "energy_above_hull_meV_per_atom": 0, "band_gap_eV": 0.91, "magnetic_order": "antiferromagnetic"}, "notes_on_the_results": {"notes": ["With 2% less and more volume (steps of 0.02 in ln V), and the shape and atoms relaxed, in the same magnetic order, the pressure changes by +1.34 and −1.24 GPa, which is a bulk modulus of 64.5 GPa. Each 1% of volume changes a by 0.33% and c by 0.34%.", "The r²SCAN gap changes by −42 meV when squeezed and by +41 meV when stretched, so dE/d ln V is 2.10 eV and dE/dP is −32.5 meV per GPa.", "The gap stays direct, so the least direct gap has nearly the same slope.", "The integral of the spin density's size, which is 1.74 μB per atom, changes by −0.88% when squeezed and by +0.83% when stretched, so d ln m/d ln V is 0.43.", "The remaining notes are on the crystal's structure and ground state.", "In its magnetic order, a distortion strains the crystal by up to 0.3% and shifts atoms by up to 0.03 Å, which is averaged out in the structure that is given.", "Without a U, the gap in r²SCAN of a compound with moments on an open d shell can be several times too narrow."]}, "run_times": {"this_property": ["r²SCAN relaxation in a fixed cell, 7 runs (20 atoms, 96 k-points, spin-polarised): from 19 s (2 steps) to 38 s (1 step) on 16 vCPUs, summing to 3.2 min.", "r²SCAN single point with band energies, 3 runs (20 atoms, 96 k-points, bands at 46 k-points, spin-polarised): 22 to 30 s each on 16 vCPUs (AMD EPYC), summing to 78 s.", "Together these used 73 vCPU-minutes."]}}